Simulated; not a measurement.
{"formula": "ScZn", "space_group": "Pm-3m", "property": "phonon-limited electrical resistivity", "method": {"name": "Harmonic phonons and their coupling to the electrons by linear response in r²SCAN, without spin–orbit coupling, and then the Boltzmann equation, whose result our own script scales to the converged plasma energy", "program": "dft", "known_error": "In our tests it gave 0.35 to 1.6 times the measured resistivities of 37 compounds, and typically 0.85 times."}, "notes": ["The mesh of phonons stands for a supercell 14 Å wide. The electrons' smearing of 0.4 eV, with which the phonons were calculated, can hide a weak charge-density wave. For the sums over the Fermi surface, the phonons and their coupling were interpolated onto a much denser mesh.", "The wire is a square one along an edge of the cubic cell, whose walls scatter every electron diffusely. Wires in other directions may differ: in our two tests on cubic metals, they gave up to 7% more in NiAl, and about twice as much in ReO₃.", "Spin fluctuations are left out, and if they are strong here they would add to the resistivity.", "In our tests on 20 superconductors, λ in r²SCAN was typically 1.5 times the value inferred from experiment."], "caution": "Some of these results are doubtful; see the notes after them.", "structure": {"cell": {"a": 3.33}, "sites": [["Sc", "1a", 0, 0, 0], ["Zn", "1b", 0.5, 0.5, 0.5]], "relaxed_in": "r²SCAN", "starting_structure": "a measured one from the Crystallography Open Database"}, "values": {"resistivity_300K_microohm_cm": 20, "resistivity_rise_300K_percent_per_K": 0.36, "resistivity_77K_microohm_cm": 3.2, "resistivity_of_8nm_wire_along_best_of_three_axes_300K_microohm_cm": 31, "current_weighted_mean_free_path_300K_nm": 5.5, "drude_lifetime_300K_fs": 11, "electronic_thermal_conductivity_by_wiedemann_franz_300K_W_per_m_K": 36, "plasma_energy_eV": 4.7, "root_mean_square_fermi_speed_1e6_m_per_s": 0.47, "states_of_both_spins_at_fermi_level_per_eV_per_atom": 0.73, "electron_phonon_coupling_lambda": 0.32, "transport_electron_phonon_coupling": 0.42, "phonon_energy_below_which_half_of_the_transport_coupling_lies_meV": 15, "phonon_energy_below_which_half_of_the_resistivity_at_77K_lies_meV": 11}, "ground_state": {"method": "r²SCAN", "program": "dft", "energy_above_hull_meV_per_atom": 0, "magnetic_order": "none"}, "notes_on_the_results": {"notes": ["In μΩ cm, the resistivity is 1207 times the transport coupling, λ_tr, over the square of the plasma energy in eV, times 0.95 for how fully 300 K excites the phonons, and times 0.97 for the rest: the current favours the states that scatter least, and the bands change within kT of the Fermi level. The rise with temperature and the value at 77 K are by Ziman's formula, which at 77 K lay 10 to 80% above the full Boltzmann equation in our tests.", "The mean free path isn't scaled to the converged plasma energy, and its convergence with the mesh for the Fermi surface wasn't checked. With an eighth of the points on the mesh for the Fermi surface, the resistivity comes out within 1%, and the wire's differs by 9%. The full mesh's density of states is within 3% of the converged one. The phonons' own mesh wasn't refined. At q = (0.5, 0, 0) and q = (0.5, 0.5, 0) in the reciprocal axes of the cell that is given, where a distortion would double the primitive cell, the phonons are merely interpolated, so an instability there could be missed."]}, "run_times": {"this_property": ["r²SCAN single point (2 atoms, 256 k-points): 4 s on 4 vCPUs (AMD EPYC).", "r²SCAN relaxation, 2 runs (2 atoms): 7 s (2,916 k-points, 4 steps) and 7 s (5,488 k-points, 2 steps) on 4 vCPUs (AMD EPYC).", "r²SCAN DFPT electron–phonon coupling with its ground state, Boltzmann resistivity and Eliashberg equations (2 atoms, 1,458 k-points, 54-point q-mesh, 35,152-point fine k- and q-mesh): 6.4 min on 16 vCPUs (AMD EPYC).", "Together these used 1.7 vCPU-hours."]}}